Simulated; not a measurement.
{"formula": "BaCoAs2", "space_group": "Fmm2", "property": "relaxed structure and formation energy", "method": {"name": "r²SCAN", "program": "dft", "known_error": "On magnetic metals in our tests, it missed measured formation enthalpies by 0.08 eV per atom and volumes by 2% on average. Its competing phases and elements may have used any of our builds. Put on one zero, their energies agreed within 0.13 meV per atom in nine of ten, but about one magnetic run in fifty ended in another state."}, "notes": ["A learned potential took the relaxation's first steps, and DFT finished it. No distortion of lower symmetry was looked for, except any that an order of spins or orbitals brings, so the crystal may be unstable against one.", "The hull is built from a list of measured and predicted phases of these elements, in the same method. Most of those were relaxed by a learned potential and then loosely by DFT, which in a few left the potential's cell as it was.", "In our tests the cohesive energies of 22 transition metals missed by 0.4 eV per atom on average, and a compound carries its elements' errors in proportion.", "The states at the Fermi level are averaged over about 0.1 eV.", "A label such as As1 counts that element's sites, in the structure's order.", "The formation energy is relative to bcc Ba, ferromagnetic fcc Co (lower in r²SCAN than its usual form) and black As (not its usual form).", "Our list of phases has no other structure of this formula, so none was compared.", "r²SCAN puts the magnetic metals Cr, Fe and Co too low in energy beside many of their compounds, so one that has been made can seem unstable, most of all where that element is among its competing phases. In our tests, the formation energies of CoSb, Co₂P, Zr₂Co, HfCo₂, FeGe, FeSi and Cr₃Si lay about 0.1 to 0.2 eV per atom above measured ones, but those of Pt's alloys with Cr or Fe (CrPt₃, FePt, FePt₃ and Fe₃Pt) lay about as far below.", "r²SCAN can give a metal moments that are too large, or that the real one lacks, and can choose the wrong order."], "values": {"formation_energy_eV_per_atom": -0.708, "energy_above_hull_meV_per_atom": 71, "cohesive_energy_eV_per_atom": 3.83, "band_gap_eV": 0.0, "states_at_fermi_level_per_eV_per_atom": 0.4, "unenhanced_sommerfeld_coefficient_mJ_per_K2_per_mol_of_atoms": 0.93, "density_g_per_cm3": 6.16, "volume_Å3_per_atom": 23.31, "magnetic_order": "antiferromagnetic", "kind_of_order_is_decided_in_this_method": true, "net_moment_μB_per_formula_unit": 0.0, "dimensions_of_bonding": 3, "is_polar": true, "nearest_neighbours_Å": {"Co–As": 2.35, "As–As": 2.47, "Ba–As": 3.32}, "neighbours": {"Ba": "8 As at 3.32 to 3.46 Å [1 more As at 4.24 Å]", "Co": "4 As at 2.35 Å and 4 Co (2 at 2.80 and 2 at 2.92 Å) [CoAs₄ tetrahedron, angles 103 to 119°]", "As1": "4 Co at 2.35 Å and 4 Ba (1 at 3.36, 1 at 3.37 and 2 at 3.46 Å)", "As2": "3 As (1 at 2.47 and 2 at 2.84 Å) and 4 Ba (2 at 3.32 and 2 at 3.37 Å)"}, "shortest_distances_of_other_pairs_Å": {"Ba–Co": 3.66}, "lowest_mixture_of_other_formulas": [{"formula": "BaCo2As2", "space_group": "I4/mmm", "share_of_atoms": 0.5, "formation_energy_eV_per_atom": -0.632, "structure_is_from": "the Materials Project"}, {"formula": "Ba3As4", "space_group": "Fdd2", "share_of_atoms": 0.35, "formation_energy_eV_per_atom": -1.203, "structure_is_by_analogy": true}, {"formula": "CoAs2", "space_group": "P2_1/c", "share_of_atoms": 0.15, "formation_energy_eV_per_atom": -0.277, "structure_is_from": "the Materials Project"}], "energy_above_that_mixture_meV_per_atom": 71}, "structure": {"cell": {"a": 5.838, "b": 22.782, "c": 5.608}, "sites": [["Ba", "8c", 0, 0.1162, 0], ["Co", "8b", 0.25, 0.25, 0.2484], ["As", "8c", 0, 0.1979, 0.4985], ["As", "8d", 0.2113, 0, 0.2802]], "relaxed_in": "r²SCAN", "before_relaxation": {"source": "a calculated one from the Alexandria database", "space_group": "Fmm2", "cell": {"a": 5.808, "b": 22.86, "c": 5.702}, "sites": [["Ba", "8c", 0, 0.1166, 0], ["Co", "8b", 0.25, 0.25, 0.2488], ["As", "8c", 0, 0.1987, 0.4988], ["As", "8d", 0.2148, 0, 0.2754]]}}, "notes_on_the_results": {"notes": ["Through its 8 As, Ba shares faces with 5 Ba, edges with 4 Co, and corners with 8 Ba and 8 Co. Through its 4 As, Co shares edges with 4 Ba and 4 Co, and corners with 8 Ba and 4 Co (Co–As–Co 119°).", "Against the structure on which the magnetic orders were first compared, the lowest one's relaxation shifts atoms by up to 0.04 Å."]}, "run_times": {"relaxation_and_ground_state": ["The learned potential PET-OMat, first guess at the structure, which DFT may not use (8 atoms): 8 s on 4 vCPUs (AMD EPYC).", "r²SCAN single point, 6 runs (8 atoms): from 22 s (49 k-points, spin-polarised) to 83 s (320 k-points, spin-polarised, light settings) on 4 vCPUs, summing to 4.4 min.", "r²SCAN single point, 19 runs (spin-polarised): from 13 s (16 atoms, 160 k-points, light settings) to 58 s (16 atoms, 288 k-points) on 16 vCPUs (AMD EPYC), summing to 9.3 min.", "r²SCAN relaxation, 6 runs (spin-polarised): from 20 s (16 atoms, 100 k-points, 6 steps) to 41 s (8 atoms, 576 k-points, 5 steps) on 16 vCPUs (AMD EPYC), summing to 2.8 min.", "r²SCAN single point with band energies (16 atoms, 288 k-points, bands at 125 k-points, spin-polarised): 93 s on 16 vCPUs (AMD EPYC).", "Together these used 3.9 vCPU-hours."]}}